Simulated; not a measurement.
{"formula": "MgIrCuSn", "space_group": "F-43m", "property": "orbital make-up of the electronic states", "method": {"name": "r²SCAN, with Löwdin's projections of the states", "program": "our DFT code", "known_error": "In our tests on 61 crystals, our DFT code and VASP agreed within 0.05 eV on a centre and 1 point on a share nine times in ten, but another choice of orbitals often changes a share by 10 to 60% of itself, and typically moves a centre by 0.1 eV, or by 0.3 for an early metal's d and 0.7 for a metal's p."}, "notes": ["Our DFT code projects the states on free atoms' orbitals, made orthogonal by Löwdin's method, and our own script averages over energy, so counts and shares are approximate.", "A shell's centre is the mean energy of the middle 80% of its filled states, over all its element's atoms, and its marks are the means around their 10% and 90% points. Its count includes its share of the bonds, so a formally empty shell has one too.", "Energies are from the Fermi level, and states are counted down to −12 eV, or −17 for Sn 5s and Sn 5p. A shell may have gaps between its marks, so its centre is a mean and needn't be a level. Weight in a distant band can pull a mark far out, and the centre too.", "Densities of states are of both spins, and are converged to about 5%, except beside narrow peaks and in dips. Those at the Fermi level are averaged over about 0.1 eV, so beside a steep edge they take in its tail.", "The rest of the states lies in shells that aren't named, such as most elements' outer s, or in no orbital, as between the atoms. Most metals' empty p shells aren't projected on, so their neighbours' counts and shares take in part of that weight.", "These states are calculated without spin–orbit coupling, which would split Ir 5d and Sn 5p."], "caution": "The crystal's structure or ground state is in some doubt; see the notes after the results.", "values": {"filled_shells": {"Ir 5d": {"electrons_per_atom": 8.5, "centre_eV": -2.7, "lower_mark_eV": -4.9, "upper_mark_eV": -1.0}, "Cu 3d": {"electrons_per_atom": 9.8, "centre_eV": -3.5, "lower_mark_eV": -4.4, "upper_mark_eV": -2.5}, "Sn 5s": {"electrons_per_atom": 1.4, "centre_eV": -8.85, "lower_mark_eV": -10.4, "upper_mark_eV": -4.1}, "Sn 5p": {"electrons_per_atom": 3.3, "centre_eV": -4.37, "lower_mark_eV": -6.6, "upper_mark_eV": -0.9}}, "states_at_the_fermi_level_per_eV_per_atom": 0.38, "mean_states_per_eV_per_atom_in_ranges_from_the_fermi_level": {"−1.5 to 0 eV": 0.43, "−0.3 to 0 eV": 0.41, "0 to 0.3 eV": 0.36, "0 to 1.5 eV": 0.28}, "shares_at_the_fermi_level_percent": {"Ir 5d": 41, "Sn 5p": 29, "Cu 3d": 6, "Sn 5s": 4, "the rest": 20}, "states_at_the_fermi_level_per_eV_per_atom_of_its_element": {"Ir 5d": 0.62, "Cu 3d": 0.094, "Sn 5s": 0.066, "Sn 5p": 0.44}}, "structure": {"cell": {"a": 6.326}, "sites": [["Mg", "4a", 0, 0, 0], ["Ir", "4c", 0.25, 0.25, 0.25], ["Cu", "4d", 0.75, 0.75, 0.75], ["Sn", "4b", 0.5, 0.5, 0.5]], "relaxed_in": "r²SCAN", "starting_structure": "a calculated one from the Alexandria database"}, "ground_state": {"method": "r²SCAN", "program": "our DFT code", "energy_above_hull_meV_per_atom": 106, "magnetic_order": "none"}, "notes_on_the_results": {"notes": ["Within 1.5 eV of the Fermi level the density of states, per eV and atom and averaged over about 0.1 eV, is highest (0.47) at the lower end of that range. Within 1.5 eV of the Fermi level it is lowest (0.19) at the upper end of that range.", "The remaining notes are on the crystal's structure and ground state.", "The crystal's relaxation moved far from the starting structure.", "The crystal's relaxation began in space group I-4m2 with 4 atoms in the primitive cell, and ended within 0.03 Å of the higher symmetry of space group F-43m."]}, "run_times": {"this_property": ["Our DFT code, r²SCAN single point with density of states (4 atoms, 11×11×11 k-mesh, 21×21×21 k-mesh for the density of states): 60 s on 4 vCPUs (AMD EPYC)."]}}